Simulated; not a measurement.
{"formula": "CuAsS", "space_group": "Pnma", "property": "electric field gradients and quadrupole couplings", "method": {"name": "r²SCAN", "program": "dft", "known_error": "In our tests on 74 crystals, 83 quadrupole couplings of various elements lay typically 10% from the measured ones, and within 25% four times in five, though small ones can be far off."}, "notes": ["The gradients are for atoms at rest. Vzz is the tensor's principal value of largest size. A coupling is the size of eQVzz/h, for the isotope's tabulated quadrupole moment Q (Stone, IAEA, INDC(NDS)-0833, 2021).", "The remaining notes are on the crystal's structure and ground state.", "r²SCAN puts Cu's and Ag's filled d levels too high, so such a compound's gap is typically 0.6 to 1.1 eV too narrow, and can close."], "caution": "Some of these results are doubtful; see the notes after them.", "values": {"sites": {"Cu": {"Vzz_1e21_V_per_m2": 3.99, "asymmetry": 0.41, "Vzz_axis": "at 61° to its shortest bond (to S)", "isotope": "63Cu", "quadrupole_coupling_size_MHz": 21.2, "highest_NQR_line_MHz": 10.9}, "As": {"Vzz_1e21_V_per_m2": -17.0, "asymmetry": 0.57, "isotope": "75As", "quadrupole_coupling_size_MHz": 128, "highest_NQR_line_MHz": 67.4}, "S": {"Vzz_1e21_V_per_m2": 15.7, "asymmetry": 0.06, "isotope": "33S", "quadrupole_coupling_size_MHz": 26.4, "highest_NQR_line_MHz": 13.2}}}, "structure": {"cell": {"a": 11.339, "b": 3.77, "c": 5.41}, "sites": [["Cu", "4c", 0.1741, 0.25, 0.0671], ["As", "4c", 0.0134, 0.25, 0.3486], ["S", "4c", 0.3317, 0.25, 0.3272]], "relaxed_in": "r²SCAN", "starting_structure": "a measured one from the Crystallography Open Database"}, "ground_state": {"method": "r²SCAN", "program": "dft", "energy_above_hull_meV_per_atom": 0, "magnetic_order": "none"}, "notes_on_the_results": {"notes": ["By Löwdin's projections, Cu's d orbitals hold 9.76 electrons, and dxy + dx²−y² − (dxz + dyz)/2 − dz² is +0.02, with z along the axis of Vzz. These counts move charge from anions to cations, so they compare only between sites with like neighbours, and to about 0.03 electron. A positive imbalance makes Vzz more positive, but uneven p orbitals, which aren't counted, often outweigh it.", "At As and S, a coarser mesh of k-points may change the gradient by up to a quarter, or by 0.04 × 10²¹ V/m² where it is small."]}, "run_times": {"this_property": ["r²SCAN single point with electric field gradients (12 atoms, 768 k-points): 15 s on 16 vCPUs (AMD EPYC).", "r²SCAN single point with electric field gradients (12 atoms, 378 k-points): 27 s on 4 vCPUs (AMD EPYC).", "r²SCAN single point (12 atoms, 378 k-points): 50 s on 4 vCPUs (Intel Xeon).", "Together these used 9.1 vCPU-minutes."]}}